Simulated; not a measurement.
{"series": "Core levels after adsorption of HfCl4 on bare oxides", "what_changes": "the oxide", "about": "These values are gathered from the members' own records, and the series may have further members that aren't given here. A pair of members is compared in the methods that have both. The methods disagree on it if two put it in opposite orders, each by more than any stated margin, and it's otherwise too close to tell if one is within that margin. Signs are counted likewise. A percentage is null where the mean size is within the margin. Agreement between methods doesn't show that they're right.", "quantities": [{"quantity": "Hf 4f7/2 binding energy from the clean face's vacuum level, in eV", "methods_and_checks": ["Plane-wave PAW DFT in VASP 6.6.1, as the difference of total energies with and without a core hole, corrected on a surface for the hole's periodic images. Each functional takes the same structure, which r²SCAN+rVV10 in our DFT code relaxed, mostly from a learned potential's proposal. Each element's binding energies are tied to one measured line, so the functionals' agreement on their size shows little, and it's their changes between members that test them. The runs have a frozen core, and on our test molecules r²SCAN's 2p shifts of Al, Si, P and S were on average 6 to 7% larger than all-electron PySCF's, by up to 0.6 eV, and some metals' were off by as large a share or more. A small shift whose initial- and final-state parts nearly cancel can be off by a larger one. A member with unlike atoms of an element gives the sort that its note names. Unless the quantity names an element, that atom can be of another element from one member to the next, as the one that binds comes first. Outside metals each face has its own zero, its vacuum level, so a change of binding energy between faces includes that of their potentials, and spectra wouldn't show it as it stands. Members can differ in their site and coverage, and their own records have the known errors."], "members": [{"member": "bare MgO(100)", "note": "4f7/2 of Hf in HfCl4, bonded to 4 Cl, and to O of the surface; its own record has a doubt; its sort is unchecked against measurements. Its energy was slow to settle, probably as electrons drifted into a level that the hole pulls down, so every functional's value may include some or all of that transfer.", "r²SCAN": 21.82, "HSE06": 21.79, "PBEsol": 21.41}, {"member": "bare α-Al₂O₃(0001)", "note": "4f7/2 of Hf in HfCl4, bonded to 4 Cl, and to 3 O of the surface; its sort is unchecked against measurements", "r²SCAN": 22.85, "HSE06": 22.85, "PBEsol": 22.4}, {"member": "bare anatase TiO₂(101)", "note": "4f7/2 of Hf in HfCl4, bonded to 4 Cl, and to 3 O of the surface; its sort is unchecked against measurements", "r²SCAN": 22.44, "HSE06": 22.48, "PBEsol": 22.02}, {"member": "bare wurtzite ZnO(10-10)", "note": "4f7/2 of Hf in HfCl4, bonded to 4 Cl, and to 2 O of the surface; its own record has a doubt; its sort is unchecked against measurements. Its energy was slow to settle, probably as electrons drifted into a level that the hole pulls down, so every functional's value may include some or all of that transfer.", "r²SCAN": 22.7, "HSE06": 22.78, "PBEsol": 22.24}, {"member": "bare β-Ga₂O₃(010)", "note": "4f7/2 of Hf in HfCl4, bonded to 4 Cl, and to 2 O of the surface; its sort is unchecked against measurements", "r²SCAN": 23.08, "HSE06": 23.11, "PBEsol": 22.64}, {"member": "bare monoclinic ZrO₂(-111)", "note": "4f7/2 of Hf in HfCl4, bonded to 4 Cl, and to 2 O of the surface; its own record has a doubt; its sort is unchecked against measurements", "r²SCAN": 22.1, "HSE06": 22.14, "PBEsol": 21.7}, {"member": "bare bixbyite In₂O₃(111)", "note": "4f7/2 of Hf in HfCl4, bonded to 4 Cl, and to O of the surface; its own record has a doubt; its sort is unchecked against measurements", "r²SCAN": 21.99, "HSE06": 21.98, "PBEsol": 21.61}, {"member": "bare hexagonal La₂O₃(0001)", "note": "4f7/2 of Hf in HfCl4, bonded to 4 Cl, and to O of the surface; its own record has a doubt; its sort is unchecked against measurements. Its energy was slow to settle, as La₂O₃'s is without a hole too.", "r²SCAN": 21.59, "HSE06": 21.67, "PBEsol": 21.21}, {"member": "bare monoclinic HfO₂(-111)", "note": "4f7/2 of Hf in HfCl4, bonded to 4 Cl, and to 2 O of the surface; its own record has a doubt; its sort is unchecked against measurements", "r²SCAN": 22.32, "HSE06": 22.35, "PBEsol": 21.91}], "agreement": {"margin": 0.1, "all methods": {"on_each_member's_sign": {"agree": 9, "disagree": 0}, "on_each_pair's_order": {"agree": 34, "disagree": 0, "too_close_to_tell": 2}}, "HSE06 against r²SCAN": {"on_each_member's_sign": {"agree": 9, "disagree": 0}, "on_each_pair's_order": {"agree": 35, "disagree": 0, "too_close_to_tell": 1}, "mean_difference": 0.0289, "mean_absolute_difference_as_percent_of_the_mean_size": 0.2, "mean_absolute_difference_in_changes_between_members_as_percent_of_their_mean_size": 7.4}, "PBEsol against r²SCAN": {"on_each_member's_sign": {"agree": 9, "disagree": 0}, "on_each_pair's_order": {"agree": 35, "disagree": 0, "too_close_to_tell": 1}, "mean_difference": -0.417, "mean_absolute_difference_as_percent_of_the_mean_size": 1.9, "mean_absolute_difference_in_changes_between_members_as_percent_of_their_mean_size": 5.7}}}, {"quantity": "shift from free HfCl4's Hf bonded to 4 Cl, in eV", "methods_and_checks": ["Plane-wave PAW DFT in VASP 6.6.1, as the difference of total energies with and without a core hole, corrected on a surface for the hole's periodic images. Each functional takes the same structure, which r²SCAN+rVV10 in our DFT code relaxed, mostly from a learned potential's proposal. Each element's binding energies are tied to one measured line, so the functionals' agreement on their size shows little, and it's their changes between members that test them. The runs have a frozen core, and on our test molecules r²SCAN's 2p shifts of Al, Si, P and S were on average 6 to 7% larger than all-electron PySCF's, by up to 0.6 eV, and some metals' were off by as large a share or more. A small shift whose initial- and final-state parts nearly cancel can be off by a larger one. A member with unlike atoms of an element gives the sort that its note names. Unless the quantity names an element, that atom can be of another element from one member to the next, as the one that binds comes first. Outside metals each face has its own zero, its vacuum level, so a change of binding energy between faces includes that of their potentials, and spectra wouldn't show it as it stands. Members can differ in their site and coverage, and their own records have the known errors."], "members": [{"member": "bare MgO(100)", "note": "4f7/2 of Hf in HfCl4, bonded to 4 Cl, and to O of the surface; counted from free HfCl4's Hf bonded to 4 Cl; its own record has a doubt; its sort is unchecked against measurements. Its energy was slow to settle, probably as electrons drifted into a level that the hole pulls down, so every functional's value may include some or all of that transfer.", "r²SCAN": -2.45, "HSE06": -2.48, "PBEsol": -2.48}, {"member": "bare α-Al₂O₃(0001)", "note": "4f7/2 of Hf in HfCl4, bonded to 4 Cl, and to 3 O of the surface; counted from free HfCl4's Hf bonded to 4 Cl; its sort is unchecked against measurements", "r²SCAN": -1.42, "HSE06": -1.42, "PBEsol": -1.49}, {"member": "bare anatase TiO₂(101)", "note": "4f7/2 of Hf in HfCl4, bonded to 4 Cl, and to 3 O of the surface; counted from free HfCl4's Hf bonded to 4 Cl; its sort is unchecked against measurements", "r²SCAN": -1.83, "HSE06": -1.79, "PBEsol": -1.87}, {"member": "bare wurtzite ZnO(10-10)", "note": "4f7/2 of Hf in HfCl4, bonded to 4 Cl, and to 2 O of the surface; counted from free HfCl4's Hf bonded to 4 Cl; its own record has a doubt; its sort is unchecked against measurements. Its energy was slow to settle, probably as electrons drifted into a level that the hole pulls down, so every functional's value may include some or all of that transfer.", "r²SCAN": -1.57, "HSE06": -1.49, "PBEsol": -1.65}, {"member": "bare β-Ga₂O₃(010)", "note": "4f7/2 of Hf in HfCl4, bonded to 4 Cl, and to 2 O of the surface; counted from free HfCl4's Hf bonded to 4 Cl; its sort is unchecked against measurements", "r²SCAN": -1.19, "HSE06": -1.16, "PBEsol": -1.25}, {"member": "bare monoclinic ZrO₂(-111)", "note": "4f7/2 of Hf in HfCl4, bonded to 4 Cl, and to 2 O of the surface; counted from free HfCl4's Hf bonded to 4 Cl; its own record has a doubt; its sort is unchecked against measurements", "r²SCAN": -2.17, "HSE06": -2.13, "PBEsol": -2.18}, {"member": "bare bixbyite In₂O₃(111)", "note": "4f7/2 of Hf in HfCl4, bonded to 4 Cl, and to O of the surface; counted from free HfCl4's Hf bonded to 4 Cl; its own record has a doubt; its sort is unchecked against measurements", "r²SCAN": -2.27, "HSE06": -2.28, "PBEsol": -2.27}, {"member": "bare hexagonal La₂O₃(0001)", "note": "4f7/2 of Hf in HfCl4, bonded to 4 Cl, and to O of the surface; counted from free HfCl4's Hf bonded to 4 Cl; its own record has a doubt; its sort is unchecked against measurements. Its energy was slow to settle, as La₂O₃'s is without a hole too.", "r²SCAN": -2.68, "HSE06": -2.6, "PBEsol": -2.68}, {"member": "bare monoclinic HfO₂(-111)", "note": "4f7/2 of Hf in HfCl4, bonded to 4 Cl, and to 2 O of the surface; counted from free HfCl4's Hf bonded to 4 Cl; its own record has a doubt; its sort is unchecked against measurements", "r²SCAN": -1.95, "HSE06": -1.92, "PBEsol": -1.98}], "agreement": {"margin": 0.1, "all methods": {"on_each_member's_sign": {"agree": 9, "disagree": 0}, "on_each_pair's_order": {"agree": 34, "disagree": 0, "too_close_to_tell": 2}}, "HSE06 against r²SCAN": {"on_each_member's_sign": {"agree": 9, "disagree": 0}, "on_each_pair's_order": {"agree": 34, "disagree": 0, "too_close_to_tell": 2}, "mean_difference": 0.0289, "mean_absolute_difference_as_percent_of_the_mean_size": 1.9, "mean_absolute_difference_in_changes_between_members_as_percent_of_their_mean_size": 7.4}, "PBEsol against r²SCAN": {"on_each_member's_sign": {"agree": 9, "disagree": 0}, "on_each_pair's_order": {"agree": 35, "disagree": 0, "too_close_to_tell": 1}, "mean_difference": -0.0356, "mean_absolute_difference_as_percent_of_the_mean_size": 1.8, "mean_absolute_difference_in_changes_between_members_as_percent_of_their_mean_size": 5.9}}}, {"quantity": "Cl 2p3/2 binding energy from the clean face's vacuum level, in eV", "methods_and_checks": ["Plane-wave PAW DFT in VASP 6.6.1, as the difference of total energies with and without a core hole, corrected on a surface for the hole's periodic images. Each functional takes the same structure, which r²SCAN+rVV10 in our DFT code relaxed, mostly from a learned potential's proposal. Each element's binding energies are tied to one measured line, so the functionals' agreement on their size shows little, and it's their changes between members that test them. The runs have a frozen core, and on our test molecules r²SCAN's 2p shifts of Al, Si, P and S were on average 6 to 7% larger than all-electron PySCF's, by up to 0.6 eV, and some metals' were off by as large a share or more. A small shift whose initial- and final-state parts nearly cancel can be off by a larger one. A member with unlike atoms of an element gives the sort that its note names. Unless the quantity names an element, that atom can be of another element from one member to the next, as the one that binds comes first. Outside metals each face has its own zero, its vacuum level, so a change of binding energy between faces includes that of their potentials, and spectra wouldn't show it as it stands. Members can differ in their site and coverage, and their own records have the known errors."], "members": [{"member": "bare MgO(100)", "note": "2p3/2 of Cl in HfCl4, bonded to Hf, and to Mg of the surface; its sort is unchecked against measurements", "r²SCAN": 203.54, "HSE06": 203.49, "PBEsol": 203.54}, {"member": "bare α-Al₂O₃(0001)", "note": "2p3/2 of Cl in HfCl4, bonded to Hf, and to Al of the surface; the mean of 2 at 204.63 and 1 at 205.15 in r²SCAN; its sort is unchecked against measurements", "r²SCAN": 204.8, "HSE06": 204.8, "PBEsol": 204.8}, {"member": "bare anatase TiO₂(101)", "note": "2p3/2 of Cl in HfCl4, bonded to Hf, and to Ti of the surface; its sort is unchecked against measurements", "r²SCAN": 203.83, "HSE06": 203.91, "PBEsol": 203.86}, {"member": "bare wurtzite ZnO(10-10)", "note": "2p3/2 of Cl in HfCl4, bonded to Hf, and to Zn of the surface; its sort is unchecked against measurements", "r²SCAN": 204.33, "HSE06": 204.37, "PBEsol": 204.3}, {"member": "bare β-Ga₂O₃(010)", "note": "2p3/2 of Cl in HfCl4, bonded to Hf, and to 2 Ga of the surface; its sort is unchecked against measurements", "r²SCAN": 205.73, "HSE06": 205.77, "PBEsol": 205.69}, {"member": "bare monoclinic ZrO₂(-111)", "note": "2p3/2 of Cl in HfCl4, bonded to Hf, and to 2 Zr of the surface; its own record has a doubt; its sort is unchecked against measurements", "r²SCAN": 203.63, "HSE06": 203.66, "PBEsol": 203.66}, {"member": "bare bixbyite In₂O₃(111)", "note": "2p3/2 of Cl in HfCl4, bonded to Hf, and to In of the surface; its own record has a doubt; its sort is unchecked against measurements", "r²SCAN": 203.74, "HSE06": 203.72, "PBEsol": 203.72}, {"member": "bare hexagonal La₂O₃(0001)", "note": "2p3/2 of Cl in HfCl4, bonded to Hf, and to 2 La of the surface; its own record has a doubt; its sort is unchecked against measurements. Its energy was slow to settle, as La₂O₃'s is without a hole too.", "r²SCAN": 203.38, "HSE06": 203.42, "PBEsol": 203.37}, {"member": "bare monoclinic HfO₂(-111)", "note": "2p3/2 of Cl in HfCl4, bonded to Hf, and to 2 Hf of the surface; its own record has a doubt; its sort is unchecked against measurements", "r²SCAN": 203.82, "HSE06": 203.83, "PBEsol": 203.84}], "agreement": {"margin": 0.1, "all methods": {"on_each_member's_sign": {"agree": 9, "disagree": 0}, "on_each_pair's_order": {"agree": 30, "disagree": 0, "too_close_to_tell": 6}}, "HSE06 against r²SCAN": {"on_each_member's_sign": {"agree": 9, "disagree": 0}, "on_each_pair's_order": {"agree": 30, "disagree": 0, "too_close_to_tell": 6}, "mean_difference": 0.0189, "mean_absolute_difference_as_percent_of_the_mean_size": 0.0, "mean_absolute_difference_in_changes_between_members_as_percent_of_their_mean_size": 5.5}, "PBEsol against r²SCAN": {"on_each_member's_sign": {"agree": 9, "disagree": 0}, "on_each_pair's_order": {"agree": 31, "disagree": 0, "too_close_to_tell": 5}, "mean_difference": -0.00222, "mean_absolute_difference_as_percent_of_the_mean_size": 0.0, "mean_absolute_difference_in_changes_between_members_as_percent_of_their_mean_size": 3.7}}}, {"quantity": "shift from free HfCl4's Cl bonded to Hf, in eV", "methods_and_checks": ["Plane-wave PAW DFT in VASP 6.6.1, as the difference of total energies with and without a core hole, corrected on a surface for the hole's periodic images. Each functional takes the same structure, which r²SCAN+rVV10 in our DFT code relaxed, mostly from a learned potential's proposal. Each element's binding energies are tied to one measured line, so the functionals' agreement on their size shows little, and it's their changes between members that test them. The runs have a frozen core, and on our test molecules r²SCAN's 2p shifts of Al, Si, P and S were on average 6 to 7% larger than all-electron PySCF's, by up to 0.6 eV, and some metals' were off by as large a share or more. A small shift whose initial- and final-state parts nearly cancel can be off by a larger one. A member with unlike atoms of an element gives the sort that its note names. Unless the quantity names an element, that atom can be of another element from one member to the next, as the one that binds comes first. Outside metals each face has its own zero, its vacuum level, so a change of binding energy between faces includes that of their potentials, and spectra wouldn't show it as it stands. Members can differ in their site and coverage, and their own records have the known errors."], "members": [{"member": "bare MgO(100)", "note": "2p3/2 of Cl in HfCl4, bonded to Hf, and to Mg of the surface; counted from free HfCl4's Cl bonded to Hf; its sort is unchecked against measurements", "r²SCAN": -2.59, "HSE06": -2.65, "PBEsol": -2.6}, {"member": "bare α-Al₂O₃(0001)", "note": "2p3/2 of Cl in HfCl4, bonded to Hf, and to Al of the surface; the mean of 2 at -1.50 and 1 at -0.98 in r²SCAN; counted from free HfCl4's Cl bonded to Hf; its sort is unchecked against measurements", "r²SCAN": -1.33, "HSE06": -1.35, "PBEsol": -1.34}, {"member": "bare anatase TiO₂(101)", "note": "2p3/2 of Cl in HfCl4, bonded to Hf, and to Ti of the surface; counted from free HfCl4's Cl bonded to Hf; its sort is unchecked against measurements", "r²SCAN": -2.29, "HSE06": -2.24, "PBEsol": -2.28}, {"member": "bare wurtzite ZnO(10-10)", "note": "2p3/2 of Cl in HfCl4, bonded to Hf, and to Zn of the surface; counted from free HfCl4's Cl bonded to Hf; its sort is unchecked against measurements", "r²SCAN": -1.8, "HSE06": -1.78, "PBEsol": -1.84}, {"member": "bare β-Ga₂O₃(010)", "note": "2p3/2 of Cl in HfCl4, bonded to Hf, and to 2 Ga of the surface; counted from free HfCl4's Cl bonded to Hf; its sort is unchecked against measurements", "r²SCAN": -0.39, "HSE06": -0.38, "PBEsol": -0.45}, {"member": "bare monoclinic ZrO₂(-111)", "note": "2p3/2 of Cl in HfCl4, bonded to Hf, and to 2 Zr of the surface; counted from free HfCl4's Cl bonded to Hf; its own record has a doubt; its sort is unchecked against measurements", "r²SCAN": -2.5, "HSE06": -2.49, "PBEsol": -2.48}, {"member": "bare bixbyite In₂O₃(111)", "note": "2p3/2 of Cl in HfCl4, bonded to Hf, and to In of the surface; counted from free HfCl4's Cl bonded to Hf; its own record has a doubt; its sort is unchecked against measurements", "r²SCAN": -2.39, "HSE06": -2.43, "PBEsol": -2.42}, {"member": "bare hexagonal La₂O₃(0001)", "note": "2p3/2 of Cl in HfCl4, bonded to Hf, and to 2 La of the surface; counted from free HfCl4's Cl bonded to Hf; its own record has a doubt; its sort is unchecked against measurements. Its energy was slow to settle, as La₂O₃'s is without a hole too.", "r²SCAN": -2.75, "HSE06": -2.73, "PBEsol": -2.77}, {"member": "bare monoclinic HfO₂(-111)", "note": "2p3/2 of Cl in HfCl4, bonded to Hf, and to 2 Hf of the surface; counted from free HfCl4's Cl bonded to Hf; its own record has a doubt; its sort is unchecked against measurements", "r²SCAN": -2.31, "HSE06": -2.32, "PBEsol": -2.3}], "agreement": {"margin": 0.1, "all methods": {"on_each_member's_sign": {"agree": 9, "disagree": 0}, "on_each_pair's_order": {"agree": 30, "disagree": 0, "too_close_to_tell": 6}}, "HSE06 against r²SCAN": {"on_each_member's_sign": {"agree": 9, "disagree": 0}, "on_each_pair's_order": {"agree": 30, "disagree": 0, "too_close_to_tell": 6}, "mean_difference": -0.00222, "mean_absolute_difference_as_percent_of_the_mean_size": 1.3, "mean_absolute_difference_in_changes_between_members_as_percent_of_their_mean_size": 4.9}, "PBEsol against r²SCAN": {"on_each_member's_sign": {"agree": 9, "disagree": 0}, "on_each_pair's_order": {"agree": 31, "disagree": 0, "too_close_to_tell": 5}, "mean_difference": -0.0144, "mean_absolute_difference_as_percent_of_the_mean_size": 1.1, "mean_absolute_difference_in_changes_between_members_as_percent_of_their_mean_size": 3.8}}}, {"quantity": "shift from the substrate's own line, of a surface atom that the species has changed, in eV", "methods_and_checks": ["Plane-wave PAW DFT in VASP 6.6.1, as the difference of total energies with and without a core hole, corrected on a surface for the hole's periodic images. Each functional takes the same structure, which r²SCAN+rVV10 in our DFT code relaxed, mostly from a learned potential's proposal. Each element's binding energies are tied to one measured line, so the functionals' agreement on their size shows little, and it's their changes between members that test them. The runs have a frozen core, and on our test molecules r²SCAN's 2p shifts of Al, Si, P and S were on average 6 to 7% larger than all-electron PySCF's, by up to 0.6 eV, and some metals' were off by as large a share or more. A small shift whose initial- and final-state parts nearly cancel can be off by a larger one. A member with unlike atoms of an element gives the sort that its note names. Unless the quantity names an element, that atom can be of another element from one member to the next, as the one that binds comes first. Outside metals each face has its own zero, its vacuum level, so a change of binding energy between faces includes that of their potentials, and spectra wouldn't show it as it stands. Members can differ in their site and coverage, and their own records have the known errors."], "members": [{"member": "bare MgO(100)", "note": "2p3/2 of surface Mg bonded to 5 O, and to Cl of the species; its sort is unchecked against measurements", "r²SCAN": 0.88, "HSE06": 0.92, "PBEsol": 0.85}, {"member": "bare α-Al₂O₃(0001)", "note": "1s of surface O bonded to 3 Al, and to Hf of the species; its sort is unchecked against measurements", "r²SCAN": 1.13, "HSE06": 1.18, "PBEsol": 1.08}, {"member": "bare anatase TiO₂(101)", "note": "1s of surface O bonded to 2 Ti, and to Hf of the species; its sort is unchecked against measurements", "r²SCAN": 0.2, "HSE06": 0.21, "PBEsol": 0.19}, {"member": "bare wurtzite ZnO(10-10)", "note": "2p3/2 of surface Zn bonded to 3 O, and to Cl of the species; the mean of 2 at 0.35 and 2 at 1.00 in r²SCAN; its sort is unchecked against measurements", "r²SCAN": 0.68, "HSE06": 0.7, "PBEsol": 0.64}, {"member": "bare β-Ga₂O₃(010)", "note": "2p3/2 of surface Ga bonded to 3 O, and to Cl of the species; the mean of 1 at 0.25 and 2 at 0.73 in r²SCAN; its sort is unchecked against measurements", "r²SCAN": 0.57, "HSE06": 0.58, "PBEsol": 0.56}, {"member": "bare monoclinic ZrO₂(-111)", "note": "3d5/2 of surface Zr bonded to 6 O, and to Cl of the species; its own record has a doubt; its sort is unchecked against measurements", "r²SCAN": 0.0, "HSE06": 0.01, "PBEsol": -0.02}, {"member": "bare bixbyite In₂O₃(111)", "note": "3d5/2 of surface In bonded to 5 O, and to Cl of the species; its own record has a doubt; its sort is unchecked against measurements", "r²SCAN": 0.21, "HSE06": 0.21, "PBEsol": 0.2}, {"member": "bare hexagonal La₂O₃(0001)", "note": "1s of surface O bonded to 3 La, and to Hf of the species; its own record has a doubt; its sort is unchecked against measurements. Its energy was slow to settle, as La₂O₃'s is without a hole too.", "r²SCAN": 1.97, "HSE06": 2.06, "PBEsol": 1.79}, {"member": "bare monoclinic HfO₂(-111)", "note": "4f7/2 of surface Hf bonded to 6 O, and to Cl of the species; its own record has a doubt; its sort is unchecked against measurements", "r²SCAN": 0.04, "HSE06": 0.05, "PBEsol": 0.01}], "agreement": {"margin": 0.1, "all methods": {"on_each_member's_sign": {"agree": 7, "disagree": 0, "too_close_to_tell": 2}, "on_each_pair's_order": {"agree": 33, "disagree": 0, "too_close_to_tell": 3}}, "HSE06 against r²SCAN": {"on_each_member's_sign": {"agree": 7, "disagree": 0, "too_close_to_tell": 2}, "on_each_pair's_order": {"agree": 34, "disagree": 0, "too_close_to_tell": 2}, "mean_difference": 0.0267, "mean_absolute_difference_as_percent_of_the_mean_size": 4.2, "mean_absolute_difference_in_changes_between_members_as_percent_of_their_mean_size": 4.2}, "PBEsol against r²SCAN": {"on_each_member's_sign": {"agree": 7, "disagree": 0, "too_close_to_tell": 2}, "on_each_pair's_order": {"agree": 33, "disagree": 0, "too_close_to_tell": 3}, "mean_difference": -0.0422, "mean_absolute_difference_as_percent_of_the_mean_size": 6.7, "mean_absolute_difference_in_changes_between_members_as_percent_of_their_mean_size": 6.7}}}]}